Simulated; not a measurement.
{"formula": "BaZnBiF", "space_group": "P4/nmm", "property": "electric field gradients and quadrupole couplings", "method": {"name": "r²SCAN+rVV10", "program": "dft", "known_error": "In our tests on 74 crystals, 83 quadrupole couplings of various elements lay typically 10% from the measured ones, and within 25% four times in five, though small ones can be far off."}, "notes": ["The gradients are for atoms at rest. Vzz is the tensor's principal value of largest size. A coupling is the size of eQVzz/h, for the isotope's tabulated quadrupole moment Q (Stone, IAEA, INDC(NDS)-0833, 2021, and for Bi arXiv:2503.19488). The gradients are calculated with harder PAW data than usual, which can change the gradients at elements other than Bi by about a tenth.", "Spin–orbit coupling is left out, which can move the gradients at and beside Bi. In our tests it moved some heavy elements' by next to nothing, and Bi's in Bi₂Se₃ by over half."], "caution": "Some of these results are doubtful; see the notes after them.", "structure": {"origin_choice": 2, "cell": {"a": 4.509, "c": 9.664}, "sites": [["Ba", "2c", 0.25, 0.25, 0.3545], ["Zn", "2a", 0.75, 0.25, 0], ["Bi", "2c", 0.25, 0.25, 0.8257], ["F", "2b", 0.75, 0.25, 0.5]], "relaxed_in": "r²SCAN+rVV10", "starting_structure": "a calculated one, made by putting other elements into a structure from the Materials Project or the Crystallography Open Database and relaxing it with the learned potential PET-OMat"}, "values": {"sites": {"Ba": {"Vzz_1e21_V_per_m2": 4.96, "asymmetry": 0.0, "isotope": "137Ba", "quadrupole_coupling_size_MHz": 28.3, "highest_NQR_line_MHz": 14.2}, "Zn": {"Vzz_1e21_V_per_m2": -1.51, "asymmetry": 0.0, "isotope": "67Zn", "quadrupole_coupling_size_MHz": 4.47, "highest_NQR_line_MHz": 1.34}, "Bi": {"Vzz_1e21_V_per_m2": -4.11, "asymmetry": 0.0, "Vzz_axis": "along c", "isotope": "209Bi", "quadrupole_coupling_size_MHz": 42.0, "highest_NQR_line_MHz": 7.0}, "F": {"Vzz_1e21_V_per_m2": -0.29, "asymmetry": 0.0}}}, "ground_state": {"method": "r²SCAN+rVV10", "program": "dft", "energy_above_hull_meV_per_atom": 0, "magnetic_order": "none"}, "notes_on_the_results": {"notes": ["By Löwdin's projections, Bi's p orbital along the axis of Vzz holds 1.46 electrons, and the two across it 1.42 each on average. These counts move charge from anions to cations, so they compare only between sites with like neighbours, and to about 0.03 electron. In our tests an imbalance of under 0.2 electron followed the gradient poorly.", "At Ba, Zn and F, a coarser mesh of k-points may change the gradient by up to a quarter, or by 0.04 × 10²¹ V/m² where it is small.", "The remaining notes are on the crystal's structure and ground state.", "The ground state's bands, in r²SCAN+rVV10, touch or overlap only slightly, and that functional can close a real gap.", "Spin–orbit coupling takes the ground state's density of states at the Fermi level from 0.07 to 0.05 per eV per atom."]}, "run_times": {"this_property": ["r²SCAN+rVV10 single point with electric field gradients, 2 runs (8 atoms, 800 eV cutoff): 30 s (968 k-points) and 51 s (1,944 k-points) on 16 vCPUs (AMD EPYC).", "r²SCAN+rVV10 single point (8 atoms, 432 k-points): 21 s on 4 vCPUs (AMD EPYC).", "Together these used 23 vCPU-minutes."]}}